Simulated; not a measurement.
{"material": "In₀.₅Ga₀.₅As₀.₂₅P₀.₇₅/Ge on GaAs(110)", "family": "junctions between semiconductors of different families", "design": {"substrate": "GaAs", "face": "110", "first": "In0.5Ga0.5As0.25P0.75", "second": "Ge"}, "junction": "In₀.₅Ga₀.₅As₀.₂₅P₀.₇₅/Ge on GaAs(110)", "substrate": "GaAs", "face": "110", "method": "VASP. Each layer is strained to the substrate's lattice and relaxed in r²SCAN+rVV10. Its band edges are HSE06's, plus the shift that spin–orbit coupling gives the valence edge in r²SCAN. A superlattice of the two, relaxed in r²SCAN, lines them up. An alloy's conduction edge is the centre of its lowest unfolded valley. Its valence edge comes from the centre of its cell's three top levels, split again by the standard three-band formula, with its parents' calculated splitting under this strain and the cell's own strength of spin–orbit coupling.", "check_against_measurements": {"summary": "Against 14 measured junctions between families, the barrier for holes missed by 0.38 eV on average and by up to 0.75. Ten have germanium or its tin alloy as one side, six of them from one laboratory, and all ten steps came out too large in size. Only two join a III–V to a II–VI, and both came out about 0.2 eV too small. The other two, with silicon and copper chloride, came out 0.6 eV too small, and silicon-rich layers were left out of these rules after that was seen. Ten were measured on (001), where the offset depends on the interface's make-up, and all were calculated on (110). Barriers for electrons missed by 0.34 on average, their changes were no better than predicting none, and the gaps weren't scored.", "properties": {"barrier for holes": {"bar": "missed, with values 0.38 eV off on average against a bar of 0.34, though its error in a change is 0.17 where predicting no change has 0.49", "least_change_taken_as_resolved": "0.65 eV"}}, "failed": {"barrier for electrons": "an error in a change of 0.34 eV, against a bar of 0.17 and 0.33 for predicting no change"}}, "limits": "The atoms are at rest and the interfaces abrupt. Each layer is taken as coherent and uniform, whether or not it could be grown so. This method's gaps are mostly too small, by up to about 0.3 eV in cubic III–V compounds, 0.5 in cubic II–VI ones and 0.9 in ZnO, so it can close a narrow gap that is really open. Real interfaces between families mix and dope each other, which is left out. Against the centre of the top levels in cells of 256 atoms, in r²SCAN without spin–orbit coupling, an alloy's valence edge was mostly within 0.04 eV, but up to 0.12 too low in alloys of very unlike anions, whose highest, partly localised level lay up to 0.18 above it. The small cell also mixes the valleys, so the conduction edge can lie 0.3 eV above the cell's lowest level, and is then uncertain by about 0.1.", "definition": "A barrier is the step in energy that a carrier meets in passing from the first layer into the second, as the mean of the superlattice's two interfaces. For electrons it is the second layer's conduction edge less the first's, and for holes the first layer's valence edge less the second's.", "barriers_eV": {"HSE06": {"electrons": -0.136, "holes": -0.747}, "HSE06 with spin–orbit coupling": {"electrons": -0.136, "holes": -0.801}}, "alignment_as_calculated": "of type I, with both carriers in the second layer, though its smaller barrier is near enough to zero for the method's error to change the type", "first_layer": {"material": "In0.5Ga0.5As0.25P0.75", "cell": "one special quasirandom structure of 32 atoms", "unstrained_a_by_Vegards_law_A": 5.712, "mean_strain_in_plane_percent": -1.07, "strain_along_growth_axis_percent": 0.58, "mean_tensile_stress_in_plane_GPa": -1.7, "mean_bond_lengths_A": {"Ga–As": 2.429, "Ga–P": 2.372, "In–As": 2.591, "In–P": 2.525}, "band_gap_eV": {"HSE06": 1.69, "HSE06 with spin–orbit coupling": 1.648}, "HSE06_valleys_above_conduction_edge_eV": {"Γ": [0.0], "L": [0.46, 0.47, 0.28, 0.29], "X": [0.49, 0.49, 0.29], "Δ": [0.52, 0.52, 0.3]}, "splitting_of_top_two_valence_bands_from_its_parents_under_this_strain_eV": 0.063, "small_cells_own_highest_level_above_the_valence_edge_eV": 0.011, "structure_before_relaxing": {"cell_A": [[7.992, 0.0, 0.0], [0.0, 11.302, 0.0], [0.0, 0.0, 8.13]], "symbols": ["In", "P", "In", "P", "Ga", "P", "Ga", "As", "In", "P", "In", "P", "In", "P", "In", "As", "Ga", "P", "Ga", "P", "Ga", "P", "Ga", "P", "In", "As", "In", "P", "Ga", "P", "Ga", "As"], "positions_A": [[0.0, 0.0, 1.016], [0.0, 1.413, 3.049], [1.998, 2.826, 3.049], [1.998, 4.238, 1.016], [0.0, 0.0, 5.081], [0.0, 1.413, 7.114], [1.998, 2.826, 7.114], [1.998, 4.238, 5.081], [0.0, 5.651, 1.016], [0.0, 7.064, 3.049], [1.998, 8.476, 3.049], [1.998, 9.889, 1.016], [0.0, 5.651, 5.081], [0.0, 7.064, 7.114], [1.998, 8.476, 7.114], [1.998, 9.889, 5.081], [3.996, 0.0, 1.016], [3.996, 1.413, 3.049], [5.994, 2.826, 3.049], [5.994, 4.238, 1.016], [3.996, 0.0, 5.081], [3.996, 1.413, 7.114], [5.994, 2.826, 7.114], [5.994, 4.238, 5.081], [3.996, 5.651, 1.016], [3.996, 7.064, 3.049], [5.994, 8.476, 3.049], [5.994, 9.889, 1.016], [3.996, 5.651, 5.081], [3.996, 7.064, 7.114], [5.994, 8.476, 7.114], [5.994, 9.889, 5.081]]}, "structure_after_relaxing": {"cell_A": [[7.992, 0.0, 0.0], [0.0, 11.302, 0.0], [0.0, 0.0, 8.125]], "symbols": ["In", "P", "In", "P", "Ga", "P", "Ga", "As", "In", "P", "In", "P", "In", "P", "In", "As", "Ga", "P", "Ga", "P", "Ga", "P", "Ga", "P", "In", "As", "In", "P", "Ga", "P", "Ga", "As"], "positions_A": [[-0.039, 0.062, 0.979], [-0.116, 1.421, 3.137], [2.029, 2.765, 3.041], [1.985, 4.101, 0.898], [-0.044, 0.15, 5.118], [-0.009, 1.521, 7.024], [2.023, 2.746, 7.121], [2.09, 4.223, 5.2], [-0.043, 5.583, 0.972], [-0.001, 7.044, 3.018], [2.006, 8.541, 3.04], [2.105, 10.016, 1.006], [-0.08, 5.649, 5.112], [-0.112, 7.167, 7.131], [2.036, 8.508, 7.11], [1.988, 10.123, 5.084], [4.04, 0.047, 0.978], [4.107, 1.315, 3.027], [5.955, 2.774, 3.075], [6.001, 3.99, 1.015], [4.032, 0.131, 5.106], [4.006, 1.419, 7.124], [5.968, 2.777, 7.092], [5.902, 4.102, 5.091], [4.034, 5.545, 0.937], [4.005, 6.916, 3.138], [5.992, 8.549, 3.026], [5.889, 9.9, 0.897], [4.084, 5.59, 5.163], [4.113, 7.047, 7.02], [5.958, 8.51, 7.126], [5.996, 9.997, 5.189]]}}, "second_layer": {"material": "Ge", "cell": "four atoms", "unstrained_a_by_Vegards_law_A": 5.65, "mean_strain_in_plane_percent": 0.02, "strain_along_growth_axis_percent": 0.04, "mean_tensile_stress_in_plane_GPa": -0.0, "mean_bond_lengths_A": {"Ge–Ge": 2.447}, "band_gap_eV": {"HSE06": 0.806, "HSE06 with spin–orbit coupling": 0.711}, "HSE06_valleys_above_conduction_edge_eV": {"L": [0.0, 0.0, -0.0, -0.0], "Γ": [0.08], "Δ": [0.24, 0.24, 0.24], "X": [0.44, 0.44, 0.44]}, "r2SCAN_splitting_of_top_two_valence_bands_eV": 0.002, "structure_before_relaxing": {"cell_A": [[3.996, 0.0, 0.0], [0.0, 5.651, 0.0], [0.0, 0.0, 3.995]], "symbols": ["Ge", "Ge", "Ge", "Ge"], "positions_A": [[0.0, 0.0, 0.999], [0.0, 1.413, 2.996], [1.998, 2.826, 2.996], [1.998, 4.238, 0.999]]}, "structure_after_relaxing": {"cell_A": [[3.996, 0.0, 0.0], [0.0, 5.651, 0.0], [0.0, 0.0, 3.997]], "symbols": ["Ge", "Ge", "Ge", "Ge"], "positions_A": [[0.0, 0.0, 0.999], [-0.0, 1.413, 2.998], [1.998, 2.826, 2.998], [1.998, 4.238, 0.999]]}}, "superlattice_before_relaxing": {"cell_A": [[7.992, 0.0, 0.0], [0.0, 11.302, 0.0], [0.0, 0.0, 32.237]], "symbols": ["In", "P", "In", "P", "Ga", "P", "Ga", "As", "In", "P", "In", "P", "In", "P", "In", "As", "Ga", "P", "Ga", "P", "Ga", "P", "Ga", "P", "In", "As", "In", "P", "Ga", "P", "Ga", "As", "In", "P", "In", "P", "Ga", "P", "Ga", "As", "In", "P", "In", "P", "In", "P", "In", "As", "Ga", "P", "Ga", "P", "Ga", "P", "Ga", "P", "In", "As", "In", "P", "Ga", "P", "Ga", "As", "Ge", "Ge", "Ge", "Ge", "Ge", "Ge", "Ge", "Ge", "Ge", "Ge", "Ge", "Ge", "Ge", "Ge", "Ge", "Ge", "Ge", "Ge", "Ge", "Ge", "Ge", "Ge", "Ge", "Ge", "Ge", "Ge", "Ge", "Ge", "Ge", "Ge", "Ge", "Ge", "Ge", "Ge", "Ge", "Ge", "Ge", "Ge", "Ge", "Ge", "Ge", "Ge", "Ge", "Ge", "Ge", "Ge", "Ge", "Ge", "Ge", "Ge", "Ge", "Ge", "Ge", "Ge", "Ge", "Ge", "Ge", "Ge", "Ge", "Ge", "Ge", "Ge", "Ge", "Ge"], "positions_A": [[7.953, 0.062, 0.979], [7.876, 1.421, 3.137], [2.029, 2.765, 3.041], [1.985, 4.101, 0.898], [7.947, 0.15, 5.118], [7.982, 1.521, 7.024], [2.023, 2.746, 7.121], [2.09, 4.223, 5.2], [7.949, 5.583, 0.972], [7.991, 7.044, 3.018], [2.006, 8.541, 3.04], [2.105, 10.016, 1.006], [7.912, 5.649, 5.112], [7.88, 7.167, 7.131], [2.036, 8.508, 7.11], [1.988, 10.123, 5.084], [4.04, 0.047, 0.978], [4.107, 1.315, 3.027], [5.955, 2.774, 3.075], [6.001, 3.99, 1.015], [4.032, 0.131, 5.106], [4.006, 1.419, 7.124], [5.968, 2.777, 7.092], [5.902, 4.102, 5.091], [4.034, 5.545, 0.937], [4.005, 6.916, 3.138], [5.992, 8.549, 3.026], [5.889, 9.9, 0.897], [4.084, 5.59, 5.163], [4.113, 7.047, 7.02], [5.958, 8.51, 7.126], [5.996, 9.997, 5.189], [7.953, 0.062, 9.104], [7.876, 1.421, 11.262], [2.029, 2.765, 11.166], [1.985, 4.101, 9.023], [7.947, 0.15, 13.243], [7.982, 1.521, 15.149], [2.023, 2.746, 15.246], [2.09, 4.223, 13.324], [7.949, 5.583, 9.097], [7.991, 7.044, 11.143], [2.006, 8.541, 11.165], [2.105, 10.016, 9.13], [7.912, 5.649, 13.237], [7.88, 7.167, 15.256], [2.036, 8.508, 15.235], [1.988, 10.123, 13.209], [4.04, 0.047, 9.103], [4.107, 1.315, 11.151], [5.955, 2.774, 11.2], [6.001, 3.99, 9.14], [4.032, 0.131, 13.231], [4.006, 1.419, 15.249], [5.968, 2.777, 15.216], [5.902, 4.102, 13.216], [4.034, 5.545, 9.062], [4.005, 6.916, 11.263], [5.992, 8.549, 11.151], [5.889, 9.9, 9.022], [4.084, 5.59, 13.288], [4.113, 7.047, 15.145], [5.958, 8.51, 15.25], [5.996, 9.997, 13.314], [0.0, 0.0, 17.249], [0.0, 1.413, 19.247], [1.998, 2.826, 19.247], [1.998, 4.238, 17.249], [0.0, 0.0, 21.246], [0.0, 1.413, 23.244], [1.998, 2.826, 23.244], [1.998, 4.238, 21.246], [0.0, 0.0, 25.242], [0.0, 1.413, 27.241], [1.998, 2.826, 27.241], [1.998, 4.238, 25.242], [0.0, 0.0, 29.239], [0.0, 1.413, 31.238], [1.998, 2.826, 31.238], [1.998, 4.238, 29.239], [0.0, 5.651, 17.249], [0.0, 7.064, 19.247], [1.998, 8.477, 19.247], [1.998, 9.889, 17.249], [0.0, 5.651, 21.246], [0.0, 7.064, 23.244], [1.998, 8.477, 23.244], [1.998, 9.889, 21.246], [0.0, 5.651, 25.242], [0.0, 7.064, 27.241], [1.998, 8.477, 27.241], [1.998, 9.889, 25.242], [0.0, 5.651, 29.239], [0.0, 7.064, 31.238], [1.998, 8.477, 31.238], [1.998, 9.889, 29.239], [3.996, 0.0, 17.249], [3.996, 1.413, 19.247], [5.994, 2.826, 19.247], [5.994, 4.238, 17.249], [3.996, 0.0, 21.246], [3.996, 1.413, 23.244], [5.994, 2.826, 23.244], [5.994, 4.238, 21.246], [3.996, 0.0, 25.242], [3.996, 1.413, 27.241], [5.994, 2.826, 27.241], [5.994, 4.238, 25.242], [3.996, 0.0, 29.239], [3.996, 1.413, 31.238], [5.994, 2.826, 31.238], [5.994, 4.238, 29.239], [3.996, 5.651, 17.249], [3.996, 7.064, 19.247], [5.994, 8.477, 19.247], [5.994, 9.889, 17.249], [3.996, 5.651, 21.246], [3.996, 7.064, 23.244], [5.994, 8.477, 23.244], [5.994, 9.889, 21.246], [3.996, 5.651, 25.242], [3.996, 7.064, 27.241], [5.994, 8.477, 27.241], [5.994, 9.889, 25.242], [3.996, 5.651, 29.239], [3.996, 7.064, 31.238], [5.994, 8.477, 31.238], [5.994, 9.889, 29.239]]}, "superlattice_after_relaxing": {"cell_A": [[7.992, 0.0, 0.0], [0.0, 11.302, 0.0], [0.0, 0.0, 32.237]], "symbols": ["In", "P", "In", "P", "Ga", "P", "Ga", "As", "In", "P", "In", "P", "In", "P", "In", "As", "Ga", "P", "Ga", "P", "Ga", "P", "Ga", "P", "In", "As", "In", "P", "Ga", "P", "Ga", "As", "In", "P", "In", "P", "Ga", "P", "Ga", "As", "In", "P", "In", "P", "In", "P", "In", "As", "Ga", "P", "Ga", "P", "Ga", "P", "Ga", "P", "In", "As", "In", "P", "Ga", "P", "Ga", "As", "Ge", "Ge", "Ge", "Ge", "Ge", "Ge", "Ge", "Ge", "Ge", "Ge", "Ge", "Ge", "Ge", "Ge", "Ge", "Ge", "Ge", "Ge", "Ge", "Ge", "Ge", "Ge", "Ge", "Ge", "Ge", "Ge", "Ge", "Ge", "Ge", "Ge", "Ge", "Ge", "Ge", "Ge", "Ge", "Ge", "Ge", "Ge", "Ge", "Ge", "Ge", "Ge", "Ge", "Ge", "Ge", "Ge", "Ge", "Ge", "Ge", "Ge", "Ge", "Ge", "Ge", "Ge", "Ge", "Ge", "Ge", "Ge", "Ge", "Ge", "Ge", "Ge", "Ge", "Ge"], "positions_A": [[7.977, -0.016, 1.025], [7.877, 1.294, 3.201], [2.028, 2.631, 3.056], [1.986, 4.039, 0.941], [7.947, 0.023, 5.173], [7.982, 1.39, 7.077], [2.019, 2.623, 7.144], [2.09, 4.093, 5.216], [7.961, 5.55, 0.977], [7.986, 6.924, 3.077], [2.006, 8.4, 3.023], [2.094, 9.852, 0.946], [7.909, 5.515, 5.155], [7.879, 7.034, 7.169], [2.032, 8.378, 7.103], [1.985, 9.993, 5.071], [4.018, -0.051, 1.013], [4.097, 1.173, 3.08], [5.948, 2.636, 3.103], [6.0, 3.957, 1.093], [4.027, 0.004, 5.154], [4.001, 1.293, 7.16], [5.966, 2.648, 7.116], [5.899, 3.968, 5.119], [4.021, 5.518, 0.963], [4.006, 6.794, 3.215], [5.989, 8.42, 3.043], [5.903, 9.827, 0.927], [4.085, 5.459, 5.226], [4.111, 6.917, 7.077], [5.958, 8.378, 7.145], [5.993, 9.871, 5.21], [7.956, -0.076, 9.152], [7.876, 1.285, 11.313], [2.031, 2.624, 11.171], [1.985, 3.979, 9.046], [7.948, 0.025, 13.31], [7.981, 1.406, 15.244], [2.007, 2.707, 15.314], [2.085, 4.082, 13.321], [7.95, 5.462, 9.142], [7.989, 6.929, 11.188], [2.007, 8.423, 11.177], [2.105, 9.877, 9.13], [7.912, 5.503, 13.26], [7.892, 7.006, 15.3], [2.028, 8.395, 15.267], [1.988, 9.997, 13.226], [4.037, -0.089, 9.122], [4.109, 1.175, 11.164], [5.955, 2.634, 11.185], [6.0, 3.869, 9.152], [4.036, 0.003, 13.249], [4.003, 1.382, 15.221], [5.981, 2.75, 15.22], [5.91, 3.961, 13.173], [4.032, 5.426, 9.127], [4.006, 6.799, 11.335], [5.991, 8.433, 11.174], [5.889, 9.77, 9.039], [4.088, 5.438, 13.346], [4.108, 6.918, 15.209], [5.976, 8.391, 15.316], [6.0, 9.86, 13.35], [-0.023, 0.084, 17.206], [-0.006, 1.542, 19.189], [1.994, 2.963, 19.228], [1.998, 4.286, 17.179], [0.001, 0.12, 21.19], [-0.001, 1.54, 23.188], [1.999, 2.951, 23.224], [1.996, 4.363, 21.23], [-0.001, 0.138, 25.194], [0.001, 1.552, 27.189], [1.996, 2.969, 27.231], [1.999, 4.367, 25.22], [0.002, 0.131, 29.17], [0.004, 1.506, 31.168], [2.016, 2.864, 31.167], [2.007, 4.386, 29.236], [-0.018, 5.694, 17.239], [-0.0, 7.189, 19.199], [1.997, 8.616, 19.252], [2.007, 10.019, 17.268], [0.003, 5.785, 21.208], [0.0, 7.198, 23.209], [2.0, 8.609, 23.249], [1.998, 10.007, 21.253], [-0.0, 5.777, 25.199], [0.001, 7.183, 27.196], [1.998, 8.601, 27.229], [1.999, 10.027, 25.24], [0.003, 5.804, 29.213], [-0.005, 7.201, 31.213], [2.017, 8.59, 31.2], [2.003, 10.03, 29.218], [4.015, 0.098, 17.213], [4.001, 1.556, 19.196], [5.997, 2.96, 19.23], [5.993, 4.259, 17.166], [3.994, 0.122, 21.194], [3.997, 1.538, 23.202], [5.994, 2.955, 23.226], [5.996, 4.374, 21.227], [3.998, 0.14, 25.218], [3.997, 1.559, 27.221], [5.998, 2.969, 27.262], [5.995, 4.363, 25.237], [3.996, 0.14, 29.213], [3.997, 1.437, 31.285], [5.982, 2.862, 31.239], [5.988, 4.389, 29.284], [4.014, 5.691, 17.216], [3.995, 7.192, 19.178], [5.994, 8.608, 19.233], [5.98, 9.943, 17.195], [3.992, 5.781, 21.188], [3.996, 7.193, 23.193], [5.992, 8.609, 23.229], [5.993, 10.012, 21.23], [3.998, 5.776, 25.187], [3.998, 7.193, 27.176], [5.997, 8.601, 27.218], [5.995, 10.024, 25.226], [3.996, 5.803, 29.178], [4.002, 7.167, 31.19], [5.977, 8.588, 31.172], [5.991, 10.038, 29.202]]}, "run_times": ["r²SCAN+rVV10 relaxation of a strained layer in VASP, 2 runs (4 to 32 atoms): 121 to 1,721 s each on 16 vCPUs (AMD EPYC).", "r²SCAN and HSE06 levels of a strained layer in VASP, 2 runs (4 to 32 atoms): 413 to 1,401 s each on 16 vCPUs (AMD EPYC, Intel Xeon).", "r²SCAN levels of a strained layer, without and with spin–orbit coupling, in VASP, 2 runs (4 to 32 atoms): 45 to 553 s each on 16 vCPUs (AMD EPYC).", "r²SCAN relaxation of the superlattice in VASP (128 atoms): 3,597 s on 60 vCPUs (AMD EPYC)."]}